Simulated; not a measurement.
{"formula": "CsCdAsSe3", "space_group": "P2_1/c", "property": "point defect", "of": {"defect": "Cs on Cd's site"}, "method": {"name": "r²SCAN+rVV10 supercell at one k-point, searched from several starting structures in PBEsol, corrected for its size, and set against HSE06's band edges", "program": "VASP 6.6.1, with our DFT code for the band edges and the permittivity, and pydefect 0.10.1 for the correction"}, "notes": ["Charges from +1 to −1 were calculated, in a supercell of 48 atoms whose images lie 12.5 Å apart. There, at one mean-value k-point, away from Γ, VASP relaxed eight defect structures with PBEsol, and then, with r²SCAN+rVV10, the best at each charge that the defect held. A relaxation stops, often at its first step in the second functional, once it is predicted to gain under 4 meV more in the first or 8 meV in the second, and that gain is counted. One that runs out of steps may have up to 50 meV left. The size correction (after Kumagai and Oba) uses a static permittivity of 6.5 to 10.5 by axis.", "Only the nearest neighbours are listed, so longer bonds may be left out.", "The remaining notes are on the crystal's structure and ground state.", "The gap in r²SCAN+rVV10 is typically 20 to 30% too narrow, by our tests."], "caution": "Some of these results are doubtful; see the notes after them.", "structure": {"cell": {"a": 10.377, "b": 6.886, "c": 14.674, "beta": 132.18}, "sites": [["Cs", "4e", 0.1169, 0.207, 0.1818], ["Cd", "4e", 0.4818, 0.1714, 0.1425], ["As", "4e", 0.4027, 0.6441, 0.0321], ["Se", "4e", 0.2085, 0.1148, 0.4719], ["Se", "4e", 0.2535, 0.6848, 0.3446], ["Se", "4e", 0.3387, 0.6533, 0.6341]], "relaxed_in": "r²SCAN+rVV10", "starting_structure": "a measured one from the Crystallography Open Database"}, "values": {"stable_charges": null, "transition_levels": null, "formation_energy_with_fermi_level_at_valence_band_top_eV": null, "formation_energy_with_fermi_level_in_mid_gap_eV": null}, "ground_state": {"method": "r²SCAN+rVV10", "program": "our DFT code", "energy_above_hull_meV_per_atom": 0, "magnetic_order": "none"}, "notes_on_the_results": {"notes": ["The band edges are HSE06's, by our DFT code, 2.8 eV apart. Aligned by the mean electrostatic potential, HSE06's valence-band top lies 0.26 eV below r²SCAN+rVV10's, and its conduction-band bottom 0.25 eV above r²SCAN+rVV10's, whose gap is 2.32 eV with the supercell's settings. Unless it is said below, a deep level stays put while those edges move, so its depth changes by that edge's shift.", "The defect's levels aren't settled, since at a charge of +1 the whole cell rearranged. Started from the same rearrangement, the perfect supercell gains nothing that matters in PBEsol, so the rearrangement is the defect's own, and reaches too far for this cell.", "The study goes on without counting those runs of the defect, so none of the numbers below is settled. That leaves no calculated state at a charge of +1, though one there may be stable. It may lie far lower, so any formation energy below may be far too high, and any charge beyond those that were calculated is a guess. As the Fermi level rises through the gap, the defect's charge goes from 0 to −1. (0/−1) lies 0.82 eV above the valence-band top and 2.01 eV below the conduction-band bottom: its hole traps itself on and around one Se (one with 1 As and 4 Cs neighbours). That comes from the closed shell's own orbital, counted from the band edge, which avoids the self-interaction that spreads such a carrier. This level moves with that edge, so HSE06's shift is no part of its depth. In our tests a carrier that spreads this far over its neighbours came out 0.2 to 0.3 eV too deep in a cell of the usual size. A missing state could only deepen the acceptor level.", "At a charge of −1, it has 5 Se at 3.31 to 3.64 Å and 3 As at 3.52 to 3.70 Å, where Cd had 4 Se at 2.63 to 2.73 Å and 2 As at 3.48 to 3.71 Å, and lies 0.6 Å off the site, and one Se atom has moved 1.1 Å away from the defect's site. At a charge of 0 the defect has the trapped hole. 30% of its orbital is on one Se, with 15% on one As and 31% in all on three more Se nearby. The first Se's bond to As, of 2.33 Å, hardly changes, and its 4 bonds to Cs, of 3.31 to 3.83 Å, lengthen by between 0.02 and 0.15 Å. The Se moves 0.23 Å relative to those neighbours.", "Formation energy, not settled: 0.97 eV with the Fermi level in mid-gap (1.57 eV at the valence-band top and −0.44 eV at the conduction-band bottom), under the conditions of growth that favour the defect most, with chemical potentials, counted from the elements at 0 K, of −2.38 eV for Cs and −1.26 eV for Cd, in equilibrium with solid CsAsSe₂ from the Materials Project and solid Cs₃AsSe₄ from the Materials Project. Under the conditions that favour it least, it costs 0.22 eV more. Where the energy is below zero, the defect would form until it had moved the Fermi level.", "At a charge of 0 the defect can capture an electron from the conduction-band bottom, which frees 2.01 eV. Its luminescence isn't settled, since its levels aren't, so these numbers are only for information. The atoms then move, by 7.1 amu^½ Å in mass-weighted distance, and give 0.44 eV to phonons, so the emission peaks at 1.57 eV. Of that relaxation, 0.13 eV is the correction for the cell's size, mostly for the ions' polarisation beyond it. The motion and its forces are only those within the cell. By the forces that set off that motion, the phonons' mean energy is 20 meV, and so the Huang–Rhys factor is 22. That makes the band 0.22 eV wide at half its height in the cold, and 0.36 eV at 300 K. The two states' parabolas cross 1.4 eV up, which is the classical barrier to capture without light. Any error in HSE06's gap passes into these energies.", "At a charge of +1 at least one starting structure didn't settle, or rearranged the whole cell, and is left out.", "These further numbers aren't settled. A state at a charge of +1 isn't counted, since the whole cell rearranged. If it is counted, then by r²SCAN+rVV10's own states, at +1, 0 and −1, without the trapped one, (+1/0) lies 0.67 eV above the valence-band top."], "on_the_method": {"known_error": "This sort of defect wasn't checked systematically, but donors' levels deeper than 0.1 eV were 0.4 eV from measured ones on average, and anion vacancies' 0.6 eV; formation energies were 0.5 eV off for Schottky and Frenkel pairs, nearly all in halides, and a like calculation of neutral oxygen vacancies was 0.8 eV off."}}, "run_times": {"this_property": ["Our DFT code, r²SCAN single point (24 atoms, 18 k-points): 27 s on 4 vCPUs (AMD EPYC).", "Our DFT code, r²SCAN single point (24 atoms, 54 k-points): 19 s on 16 vCPUs (AMD EPYC).", "Our DFT code, r²SCAN single point with band energies, 4 runs (24 atoms): from 15 s (45 k-points, bands at 4 k-points) to 35 s (18 k-points, bands at 58 k-points) on 16 vCPUs, summing to 1.7 min.", "Our DFT code, HSE06 single point with band energies (24 atoms, 18 k-points, bands at 3 k-points): 6.3 min on 32 vCPUs (Intel Xeon).", "Our DFT code, r²SCAN DFPT Γ-point phonons, permittivity and Born charges with their ground state (24 atoms, 24 k-points, further k-points of its own for the field's response): 8.0 min on 16 vCPUs (Intel Xeon).", "pydefect, finite-size charge corrections, 17 runs: 2 to 4 s each on 4 vCPUs, summing to 42 s.", "Its runs, timed or not, include those on the perfect crystal, and any on an element, but not those behind its hull of competing phases."]}}